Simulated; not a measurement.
{"material": "ScGa on α-Ga₂O₃(0001)", "family": "contacts to zinc oxide and gallium oxide", "design": {"semiconductor": "alpha-Ga2O3", "face": "(0001)", "contact": "ScGa"}, "name": "ScGa on α-Ga₂O₃(0001)", "semiconductor": "alpha-Ga2O3", "semiconductor_face": "(0001)", "contact": "ScGa", "contact_structure": "relaxed from COD 2310243", "contact_space_group": "Cmcm", "spin": "none, so any magnetic order is left out", "terminating_element": null, "segregated_element": null, "method": "Periodic cells of alternating semiconductor and contact, each with two interfaces and its own orientation of the contact, which takes the strain. The learned potential PET-MAD chose each cell's endings and arrangement. Our DFT code then relaxed all but the semiconductor's middle in r²SCAN (PAW, 480 eV). A barrier joins r²SCAN's Fermi level to the bulk's HSE06 band edges through the electrostatic potential in that middle, with spin–orbit coupling in the valence edge. It and the interface energy are means of the cell's two interfaces. The interface energy is against the bulk semiconductor and the strained contact, whose strain energy is the learned potential's, at the chemical potentials given, which are in the middle of any range that is left free, and against the pure element for any added atoms. That with no reservoir has each cell at the potentials that favour it least, of those that the two crystals allow. A relaxation has settled once its forces are under 0.12 eV/Å and the next step promises under 0.03 eV, or once they are under 0.35 eV/Å and two steps have gained under 0.03 eV.", "check_against_measurements": {"summary": "This method failed its comparison with measurements on such contacts. Against published electron barriers of 28 contacts on ZnO and β-Ga₂O₃, it was 0.57 eV off (root mean square), and 0.28 eV too low on average. The difference between two contacts was 0.75 eV off, which is worse than the 0.25 eV of predicting none, as it makes barriers vary with the metal far more than measured ones do. Compounds and interface energies are unchecked. That comparison came before the search was made to favour stoichiometric faces, and a rerun of most of its cases was still worse than predicting none. The calculated gaps of ZnO and β-Ga₂O₃ are only 2.50 and 4.19 eV, against a measured 3.35 (as quoted in Allen's thesis, University of Canterbury, 2008) and 4.88 (as quoted by Mock et al., Physical Review B 96, 245205, 2017), so hole barriers are probably too low. So these values are this method's, and aren't known to be a real contact's.", "properties": {}}, "notes": ["every interface is clean and at 0 K; the search lets the outer 3 to 4 Å of each crystal mix, which for a reactive metal can take up most or all of the contact, as that may be only 11 Å thick", "the search is short and can miss the lowest arrangement, and the barriers have no image lowering or band bending", "the k-mesh is shifted to leave out the zone's centre, so states at a band's very edge aren't sampled; a negative barrier means that the Fermi level lies in the band, and its size is rough", "VASP supplied the band edges' small steps from the k-mesh to the true extrema, and the spin–orbit shift", "in choosing the cells, any more or less O than a stoichiometric face has was priced at whichever end of the semiconductor's range of chemical potentials favours it least"], "caution": "Some of these results are doubtful; see the notes after them.", "electron_barrier_eV": -0.05, "hole_barrier_eV": 4.68, "hse06_band_gap_eV": 4.62, "interface_energy_J_per_m2": -2.89, "interface_energy_with_no_reservoir_J_per_m2": -1.5, "values_are": "means over the cells", "cells_without_a_result": 0, "barrier_standard_error_eV": 0.35, "barrier_standard_error_is": "from the difference between a cell's two interfaces", "chemical_potentials_against_the_elements_eV": {"Ga": -0.7, "O": -2.98, "Sc": -0.7}, "cells": [{"contact_face": "(010)", "contact_strains_percent": [6.6, -3.4], "area_angstrom2": 64.5, "formula": "Ga70O87Sc28", "electron_barrier_eV": -0.05, "hole_barrier_eV": 4.68, "interface_energy_J_per_m2": -2.89, "rough_electron_barriers_at_the_semiconductors_upper_and_lower_faces_from_the_field_in_its_middle_eV": [0.3, -0.41], "depth_of_the_deepest_atom_whose_bonding_differs_from_the_bulks_angstrom": 5.0, "k_mesh": [4, 4, 1], "largest_force_eV_per_angstrom": 0.138, "relaxation_settled": false, "thickest_mixed_layer_angstrom": 2.5, "contact_atoms": 44, "contact_atoms_over_3.6_angstrom_from_the_semiconductors": 17, "structure_from_the_learned_potential": {"lattice_angstrom": [[0.0, 8.633, 0.0], [-7.476, -4.317, 0.0], [-1.126, -3.047, 35.843]], "species": ["Ga", "Ga", "Ga", "Ga", "Sc", "Sc", "Sc", "Sc", "O", "O", "O", "O", "Sc", "Sc", "Sc", "Sc", "Sc", "Sc", "O", "O", "O", "O", "O", "Ga", "Ga", "Ga", "Ga", "Ga", "Ga", "O", "O", "O", "O", "O", "O", "O", "O", "O", "Ga", "Ga", "Ga", "Ga", "Ga", "Ga", "O", "O", "O", "O", "O", "O", "O", "O", "O", "Ga", "Ga", "Ga", "Ga", "Ga", "Ga", "O", "O", "O", "O", "O", "O", "O", "O", "O", "Ga", "Ga", "Ga", "Ga", "Ga", "Ga", "O", "O", "O", "O", "O", "O", "O", "O", "O", "Ga", "Ga", "Ga", "Ga", "Ga", "Ga", "O", "O", "O", "O", "O", "O", "O", "O", "O", "Ga", "Ga", "Ga", "Ga", "Ga", "Ga", "O", "O", "O", "O", "O", "O", "O", "O", "O", "Ga", "Ga", "Ga", "Ga", "Ga", "Ga", "O", "O", "O", "O", "O", "O", "O", "O", "O", "Ga", "Ga", "Ga", "Ga", "Ga", "Ga", "O", "O", "O", "O", "O", "O", "O", "O", "O", "Ga", "Ga", "Ga", "Ga", "Sc", "O", "Sc", "O", "O", "Ga", "Sc", "O", "Sc", "Sc", "Sc", "O", "Ga", "O", "Sc", "Sc", "Sc", "Sc", "Ga", "Ga", "Ga", "Ga", "Ga", "Ga", "Ga", "Ga", "Sc", "Sc", "Sc", "Sc", "Sc", "Sc", "Sc", "Sc", "Ga", "Ga", "Ga", "Ga"], "cartesian_positions_angstrom": [[-0.466, -0.226, -13.478], [-2.273, 3.037, -13.379], [-6.11, 0.852, -13.291], [-4.2, -2.336, -13.266], [-1.424, 5.746, -13.138], [-3.285, 0.429, -13.109], [-7.01, -1.925, -13.045], [-5.113, 3.571, -13.018], [-1.25, 5.968, -11.121], [-3.358, 0.62, -11.122], [-7.117, -2.064, -10.987], [-5.352, 3.518, -10.922], [-7.381, 3.135, -10.747], [-7.465, 0.036, -10.63], [-2.874, -1.479, -10.52], [-1.62, 1.737, -10.402], [-5.439, -3.131, -10.175], [-4.704, 1.665, -10.092], [-1.427, -0.265, -9.848], [-3.478, 5.456, -9.53], [-1.208, 3.603, -9.386], [-6.722, 1.597, -9.378], [-3.152, 2.2, -8.947], [-5.154, -0.729, -8.493], [-2.586, 4.259, -8.321], [-7.318, -4.214, -8.133], [-7.335, 1.4, -7.554], [-5.065, -2.887, -7.428], [-2.648, 1.456, -7.27], [-1.688, 5.68, -7.161], [-6.523, -0.166, -7.002], [-1.556, -0.001, -6.945], [-4.004, 4.266, -6.867], [-6.708, 2.991, -6.82], [-1.762, 3.017, -6.72], [-4.144, -1.321, -6.721], [-4.353, 1.327, -6.673], [-6.778, -3.051, -6.554], [-0.015, 2.909, -5.884], [-2.414, -1.498, -5.989], [-5.029, 2.873, -5.861], [-4.919, -0.016, -5.359], [-7.483, -4.281, -5.225], [-2.518, 4.253, -5.317], [-3.189, -0.135, -4.528], [-0.786, 1.59, -4.479], [-3.491, 2.863, -4.502], [-5.729, 4.176, -4.508], [-3.23, 5.849, -4.59], [-5.95, -1.42, -4.532], [-0.755, 4.232, -4.584], [-5.776, 1.534, -4.53], [-0.963, 7.17, -4.61], [-2.492, 1.439, -3.657], [-4.984, -2.878, -3.657], [0.0, 5.755, -3.657], [0.0, 2.878, -3.064], [-2.492, -1.439, -3.064], [-4.984, 2.878, -3.064], [-6.72, 0.128, -2.24], [-1.736, 2.75, -2.24], [-6.498, -2.878, -2.24], [-1.736, 0.128, -2.24], [-4.228, -1.567, -2.24], [-1.513, 5.755, -2.24], [-4.228, 4.445, -2.24], [-6.72, 2.75, -2.24], [-4.005, 1.439, -2.24], [-4.984, 0.0, -1.417], [-7.476, -4.316, -1.417], [-2.492, 4.316, -1.417], [-2.492, 1.439, -0.823], [-4.984, 5.755, -0.823], [-7.476, 1.439, -0.823], [-0.757, 1.311, 0.0], [-5.741, -1.311, 0.0], [-0.979, 4.316, 0.0], [-3.249, 5.627, 0.0], [-0.757, 7.322, 0.0], [-3.471, 0.0, 0.0], [-5.741, 1.311, 0.0], [-3.249, 3.006, 0.0], [-5.963, 4.316, 0.0], [0.0, 2.878, 0.823], [-2.492, -1.439, 0.823], [-4.984, 2.878, 0.823], [-4.984, 0.0, 1.417], [-7.476, -4.316, 1.417], [-2.492, 4.316, 1.417], [-4.228, 1.567, 2.24], [-6.72, -0.128, 2.24], [-4.005, -1.439, 2.24], [-6.72, -2.75, 2.24], [-1.736, -0.128, 2.24], [-6.498, 2.878, 2.24], [-1.736, 5.884, 2.24], [-4.228, 4.188, 2.24], [-1.513, 2.878, 2.24], [-2.492, 1.439, 3.064], [-4.984, -2.878, 3.064], [0.0, 5.755, 3.064], [0.0, 2.878, 3.657], [-2.492, -1.439, 3.657], [-4.984, 2.878, 3.657], [-5.751, -1.566, 4.534], [-3.251, 0.125, 4.518], [-5.959, 1.449, 4.527], [-0.761, 7.073, 4.514], [-5.737, 4.449, 4.511], [-0.974, 1.447, 4.54], [-3.254, 2.748, 4.526], [-0.746, 4.439, 4.506], [-3.469, 5.765, 4.522], [-4.985, 0.002, 5.299], [-7.469, -4.318, 5.298], [-2.481, 4.324, 5.283], [-2.512, 1.421, 5.895], [-4.971, -2.871, 5.881], [-0.006, 5.78, 5.881], [-1.708, 5.608, 6.751], [-1.765, 3.001, 6.774], [-4.069, 4.311, 6.783], [-6.708, -3.015, 6.791], [-6.531, 0.03, 6.784], [-6.735, 3.022, 6.786], [-4.232, 1.323, 6.796], [-1.57, 0.001, 6.804], [-4.238, -1.299, 6.804], [-0.013, 2.872, 7.469], [-5.015, 2.872, 7.608], [-2.478, 7.16, 7.652], [-2.528, 4.273, 8.102], [-5.0, 0.053, 8.118], [-0.079, 0.025, 8.139], [-3.18, 5.854, 8.874], [-0.873, 1.602, 8.982], [-6.016, -1.398, 8.962], [-0.999, 7.28, 9.037], [-5.789, 1.6, 9.024], [-3.587, 2.995, 9.086], [-0.851, 4.183, 9.137], [-5.926, 4.254, 9.205], [-3.459, -0.077, 9.249], [-4.917, 5.779, 9.361], [-0.106, 5.797, 9.556], [-2.628, 1.572, 9.866], [-0.046, 2.831, 10.329], [-5.372, 2.894, 10.773], [-4.44, 6.018, 11.122], [-3.314, -0.873, 11.218], [-6.884, 1.458, 11.375], [-1.494, -0.741, 11.898], [-3.392, 1.933, 12.381], [-0.762, 1.147, 12.409], [-6.244, 3.968, 12.445], [-6.362, -0.211, 12.767], [-0.232, 6.875, 12.91], [-4.939, 5.601, 12.971], [-4.422, -0.91, 13.001], [-2.18, 3.886, 13.187], [-6.762, -2.131, 13.38], [-3.563, -0.14, 14.764], [-5.238, 3.151, 15.039], [-7.202, -2.145, 15.347], [-1.614, 5.351, 15.342], [-0.671, 8.066, 15.481], [-6.277, 0.58, 15.505], [-2.531, 2.647, 15.6], [-4.394, 5.81, 15.747], [-3.439, 4.251, 17.409], [-7.167, 2.151, 17.278], [-5.332, -1.075, 17.307], [-1.562, 1.011, 17.289], [-6.233, 4.777, 17.875], [-2.546, 7.01, 17.818], [-0.647, 3.776, 17.904], [-4.37, 1.578, 17.785], [-3.469, 4.312, 20.164], [-7.185, 2.122, 20.151], [-5.335, -1.067, 20.15], [-1.594, 1.036, 20.131], [-6.276, 4.832, 20.746], [-2.518, 7.008, 20.642], [-0.633, 3.702, 20.692], [-4.408, 1.628, 20.722]]}, "structure_relaxed_in_r2scan": {"lattice_angstrom": [[0.0, 8.633, 0.0], [-7.476, -4.317, 0.0], [-1.539, -3.217, 35.774]], "species": ["Ga", "Ga", "Ga", "Ga", "Sc", "Sc", "Sc", "Sc", "O", "O", "O", "O", "Sc", "Sc", "Sc", "Sc", "Sc", "Sc", "O", "O", "O", "O", "O", "Ga", "Ga", "Ga", "Ga", "Ga", "Ga", "O", "O", "O", "O", "O", "O", "O", "O", "O", "Ga", "Ga", "Ga", "Ga", "Ga", "Ga", "O", "O", "O", "O", "O", "O", "O", "O", "O", "Ga", "Ga", "Ga", "Ga", "Ga", "Ga", "O", "O", "O", "O", "O", "O", "O", "O", "O", "Ga", "Ga", "Ga", "Ga", "Ga", "Ga", "O", "O", "O", "O", "O", "O", "O", "O", "O", "Ga", "Ga", "Ga", "Ga", "Ga", "Ga", "O", "O", "O", "O", "O", "O", "O", "O", "O", "Ga", "Ga", "Ga", "Ga", "Ga", "Ga", "O", "O", "O", "O", "O", "O", "O", "O", "O", "Ga", "Ga", "Ga", "Ga", "Ga", "Ga", "O", "O", "O", "O", "O", "O", "O", "O", "O", "Ga", "Ga", "Ga", "Ga", "Ga", "Ga", "O", "O", "O", "O", "O", "O", "O", "O", "O", "Ga", "Ga", "Ga", "Ga", "Sc", "O", "Sc", "O", "O", "Ga", "Sc", "O", "Sc", "Sc", "Sc", "O", "Ga", "O", "Sc", "Sc", "Sc", "Sc", "Ga", "Ga", "Ga", "Ga", "Ga", "Ga", "Ga", "Ga", "Sc", "Sc", "Sc", "Sc", "Sc", "Sc", "Sc", "Sc", "Ga", "Ga", "Ga", "Ga"], "cartesian_positions_angstrom": [[-0.357, -0.211, -13.357], [-2.146, 3.048, -13.233], [-5.993, 0.891, -13.143], [-4.091, -2.34, -13.11], [-1.319, 5.787, -13.035], [-3.168, 0.422, -13.021], [-6.901, -1.934, -12.958], [-4.991, 3.57, -12.921], [-1.168, 6.005, -11.035], [-3.159, 0.575, -11.038], [-7.027, -2.078, -10.918], [-5.233, 3.544, -10.879], [-7.245, 3.143, -10.679], [-7.385, 0.044, -10.6], [-2.746, -1.425, -10.38], [-1.526, 1.769, -10.39], [-5.321, -3.079, -10.234], [-4.63, 1.604, -10.153], [-1.222, -0.183, -9.616], [-3.398, 5.525, -9.343], [-1.052, 3.615, -9.261], [-6.615, 1.549, -9.283], [-3.109, 2.311, -8.936], [-4.948, -0.605, -8.435], [-2.539, 4.191, -8.312], [-7.144, -4.245, -8.181], [-7.29, 1.368, -7.515], [-5.018, -2.863, -7.503], [-2.658, 1.397, -7.336], [-1.624, 5.638, -7.027], [-6.448, -0.145, -6.88], [-1.533, -0.007, -6.83], [-3.984, 4.294, -6.817], [-6.703, 2.985, -6.773], [-1.765, 2.964, -6.681], [-4.131, -1.373, -6.634], [-4.297, 1.343, -6.571], [-6.778, -3.02, -6.599], [-0.017, 2.901, -5.892], [-2.388, -1.511, -5.961], [-4.999, 2.903, -5.849], [-4.926, -0.02, -5.341], [-7.501, -4.274, -5.294], [-2.508, 4.262, -5.34], [-3.207, -0.142, -4.458], [-0.77, 1.581, -4.45], [-3.481, 2.897, -4.442], [-5.744, 4.187, -4.502], [-3.208, 5.842, -4.521], [-5.961, -1.428, -4.488], [-0.757, 4.218, -4.543], [-5.768, 1.545, -4.48], [-0.96, 7.188, -4.556], [-2.492, 1.439, -3.657], [-4.984, -2.878, -3.657], [0.0, 5.755, -3.657], [0.0, 2.878, -3.064], [-2.492, -1.439, -3.064], [-4.984, 2.878, -3.064], [-6.72, 0.128, -2.24], [-1.736, 2.75, -2.24], [-6.498, -2.878, -2.24], [-1.736, 0.128, -2.24], [-4.228, -1.567, -2.24], [-1.513, 5.755, -2.24], [-4.228, 4.445, -2.24], [-6.72, 2.75, -2.24], [-4.005, 1.439, -2.24], [-4.984, 0.0, -1.417], [-7.476, -4.316, -1.417], [-2.492, 4.316, -1.417], [-2.492, 1.439, -0.823], [-4.984, 5.755, -0.823], [-7.476, 1.439, -0.823], [-0.757, 1.311, 0.0], [-5.741, -1.311, 0.0], [-0.979, 4.316, 0.0], [-3.249, 5.627, 0.0], [-0.757, 7.322, 0.0], [-3.471, 0.0, 0.0], [-5.741, 1.311, 0.0], [-3.249, 3.006, 0.0], [-5.963, 4.316, 0.0], [0.0, 2.878, 0.823], [-2.492, -1.439, 0.823], [-4.984, 2.878, 0.823], [-4.984, 0.0, 1.417], [-7.476, -4.316, 1.417], [-2.492, 4.316, 1.417], [-4.228, 1.567, 2.24], [-6.72, -0.128, 2.24], [-4.005, -1.439, 2.24], [-6.72, -2.75, 2.24], [-1.736, -0.128, 2.24], [-6.498, 2.878, 2.24], [-1.736, 5.884, 2.24], [-4.228, 4.188, 2.24], [-1.513, 2.878, 2.24], [-2.492, 1.439, 3.064], [-4.984, -2.878, 3.064], [0.0, 5.755, 3.064], [0.0, 2.878, 3.657], [-2.492, -1.439, 3.657], [-4.984, 2.878, 3.657], [-5.74, -1.564, 4.482], [-3.258, 0.129, 4.481], [-5.967, 1.443, 4.487], [-0.756, 7.072, 4.478], [-5.739, 4.45, 4.459], [-0.98, 1.437, 4.49], [-3.25, 2.742, 4.48], [-0.758, 4.445, 4.466], [-3.472, 5.752, 4.482], [-4.992, 0.004, 5.315], [-7.466, -4.316, 5.302], [-2.485, 4.314, 5.298], [-2.517, 1.411, 5.911], [-4.954, -2.875, 5.888], [-0.022, 5.782, 5.898], [-1.734, 5.627, 6.718], [-1.755, 3.002, 6.706], [-4.055, 4.279, 6.711], [-6.7, -3.013, 6.688], [-6.532, 0.017, 6.727], [-6.72, 3.009, 6.748], [-4.248, 1.324, 6.757], [-1.561, -0.018, 6.75], [-4.232, -1.297, 6.748], [-0.004, 2.854, 7.475], [-5.01, 2.879, 7.67], [-2.507, 7.183, 7.723], [-2.542, 4.258, 8.081], [-5.002, 0.043, 8.118], [-0.045, 0.013, 8.109], [-3.226, 5.806, 8.837], [-0.781, 1.606, 8.829], [-6.018, -1.398, 8.903], [-0.979, 7.272, 8.976], [-5.796, 1.563, 9.01], [-3.55, 2.94, 9.026], [-0.852, 4.195, 9.03], [-5.86, 4.206, 9.102], [-3.443, -0.122, 9.178], [-4.95, 5.782, 9.382], [-0.116, 5.79, 9.54], [-2.548, 1.534, 9.872], [-0.187, 2.855, 10.32], [-5.356, 2.8, 10.883], [-4.604, 6.146, 11.119], [-3.596, -0.692, 11.345], [-7.045, 1.486, 11.351], [-1.768, -0.538, 11.995], [-3.966, 1.892, 13.054], [-1.307, 1.411, 12.427], [-6.363, 3.992, 12.221], [-6.61, -0.202, 12.855], [-0.378, 7.042, 12.798], [-5.212, 5.595, 12.932], [-4.695, -0.933, 13.105], [-2.582, 4.02, 13.002], [-7.068, -2.155, 13.364], [-3.86, -0.33, 14.915], [-5.584, 3.048, 15.154], [-7.436, -2.296, 15.333], [-1.88, 5.248, 15.298], [-0.942, 7.923, 15.498], [-6.589, 0.429, 15.616], [-2.797, 2.496, 15.44], [-4.679, 5.69, 15.763], [-3.728, 4.063, 17.359], [-7.508, 2.004, 17.351], [-5.638, -1.241, 17.372], [-1.917, 0.887, 17.246], [-6.539, 4.623, 17.94], [-2.834, 6.843, 17.847], [-0.941, 3.597, 17.933], [-4.704, 1.416, 17.903], [-3.766, 4.156, 20.133], [-7.482, 1.996, 20.146], [-5.625, -1.233, 20.142], [-1.885, 0.884, 20.107], [-6.563, 4.673, 20.787], [-2.824, 6.866, 20.683], [-0.918, 3.56, 20.727], [-4.699, 1.466, 20.776]]}}], "notes_on_the_results": {"notes": ["in cell 1 one or more of the contact's atoms have at least four O neighbours, as in their oxide, which the mixed layer's thickness can miss; the barrier is that of this reacted interface", "the relaxation of cell 1 stopped before it had settled, so those values aren't a fully relaxed interface's", "at electron barriers under 0.27 eV the Fermi level is inside r²SCAN's own conduction band, whose electrons may hold the barrier up", "in its cell the two crystals have mixed, so the interface isn't abrupt: the barrier there is that of the mixed layer found, and not of the contact's own crystal and face, and the interface energy includes the heat of that reaction, as far as this thin cell and short search let it go", "the search could add or remove atoms at the chemical potentials given, as if from a reservoir, and the interface energy includes what that gained; had the two crystals been their only source, with pure elements left over, the same cells would give −1.50 J/m², or less if those elements reacted in turn"]}, "run_times": ["structure search with the learned potential PET-MAD (185 atoms): 989 s on 16 vCPUs (AMD EPYC).", "r²SCAN relaxation in our DFT code (185 atoms): 1,590 s on 16 vCPUs (Intel Xeon).", "r²SCAN single point in our DFT code (185 atoms): 1,118 s on 16 vCPUs (Intel Xeon)."]}